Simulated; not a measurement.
{"formula": "LaCuAl3", "space_group": "I-4m2", "property": "optical response and colour of a metal", "method": {"name": "r²SCAN", "program": "dft", "known_error": "In our tests on 21 metals, its reflectance near 633 nm missed the measured one by 4 percentage points in the median, but by 19 to 28 in copper, TiN and AuAl₂, and in an earlier test by 38 in VN."}, "notes": ["The spectrum is that of independent particles, without local fields or spin–orbit coupling. The free electrons' damping isn't calculated, but taken as 0.1 eV. The transitions between bands are smeared by 0.1 eV, and their lifetimes, which would smooth peaks and dips, are left out.", "A reflectance is a flat surface's at normal incidence, and the colour is that of its mirror reflection in daylight. They and ε are means over polarisations. The film is free-standing and has that mean ε, and the sunlight is AM1.5G. The sphere is far smaller than the wavelength, and a value for a range is a mean over photon energy.", "r²SCAN puts the filled d bands of Cu too high, so any transitions from them begin too low, in a true metal by some tenths of an eV. r²SCAN misplaces the f levels of La, so the transitions from or to them are unreliable.", "The lowest plasmon is taken as the first energy at which ε₁ rises through zero with an ε₂ under 2, or under 5 if that zero is sharp. The strongest peak of energy loss can lie far higher. Over 8 eV ε₁ often grazes zero, so the plasmon can be many eV wide, and another zero could have counted. Its energy hasn't been tested against measurement."], "caution": "The crystal's structure or ground state is in some doubt; see the notes after the results.", "structure": {"cell": {"a": 4.274, "c": 10.908}, "sites": [["La", "2a", 0, 0, 0], ["Cu", "2c", 0, 0.5, 0.25], ["Al", "2d", 0, 0.5, 0.75], ["Al", "4e", 0, 0, 0.3804]], "relaxed_in": "r²SCAN", "starting_structure": "a guess, made by putting other elements into another crystal's structure, and relaxing or resizing it with learned potentials"}, "values": {"unscreened_plasma_energy_of_free_electrons_eV": 4.27, "least_unscreened_plasma_energy_over_polarisations_eV": 3.65, "polarisation_of_plasmon_and_onset": "across c", "lowest_plasmon_eV": 13.58, "interband_onset_eV": null, "reflectance_percent": {"450 nm": 61, "550 nm": 56, "633 nm": 55, "650 nm": 55}, "permittivity_at_633_nm": {"ε1": 3.4, "ε2": 24}, "interband_ε2": {"0.5 eV": 31, "0.75 eV": 25, "1 eV": 26, "1.25 eV": 28, "1.5 eV": 27, "2 eV": 24, "3 eV": 14, "5 eV": 8.6}, "colour_CIELAB": {"L*": 80, "a*": 0, "b*": -4, "C*": 4}, "sunlight_absorbed_by_an_opaque_piece_percent": 42, "daylight_through_a_10_nm_film_percent": 18, "width_of_hyperbolic_range_eV": 0.0, "absorption_of_a_small_sphere_in_water_um2_per_um3": {"400 to 700 nm": 13, "700 to 1350 nm": 4.9}, "mean_interband_ε2_from_800_to_2500_nm": 27}, "ground_state": {"method": "r²SCAN", "program": "dft", "energy_above_hull_meV_per_atom": 83, "magnetic_order": "none"}, "notes_on_the_results": {"notes": ["The free electrons' plasma energy is 4.27 eV (4.5 across c and 3.7 along c). The plasmon is given for light polarised across c, where the crystal conducts best. That polarisation's ε₁ first rises through zero at 0.85 eV, but with an ε₂ of 30 that is too damped to count as a plasmon. The lowest zero that is sharp, or has little loss, is the plasmon at 13.58 eV.", "For light polarised across c, the ε₂ of the transitions between bands is already over 1 at 0.3 eV, the lowest energy that is looked at, so no onset is given. A clear window, in which it stays under 1 just above the plasmon, is looked for only where the plasmon lies under 5 eV.", "At 633 nm, by axis, ε is 5.2 + 25i across c and −0.18 + 21i along c.", "The absorption of a small sphere of it in water has no strong, clear peak between 0.5 and 5 eV, but rises to 61 μm² per μm³ by 5 eV. The sphere's plasmon needs ε₁ near −3.5 and a small ε₂.", "From 1.75 eV to 1.98 eV, ε₁ is negative for one polarisation and positive for another, and that is the widest of several such stretches. But to count as hyperbolic it has to be larger in size than ε₂ in both, and no such range is 0.05 eV wide. Within that stretch it comes nearest at 1.88 eV, where ε is 5.8 + 24i across c and −0.51 + 22i along c.", "The remaining notes are on the crystal's structure and ground state.", "The crystal lies 83 meV per atom above another structure of this formula, one from the Materials Project in space group I4mm."]}, "run_times": {"this_property": ["r²SCAN single point with independent-particle optics (5 atoms, 576 k-points, 62 bands, k·p interpolation between the k-points): 49 s on 4 vCPUs (Intel Xeon)."]}}